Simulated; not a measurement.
{"formula": "AgZnF5", "space_group": "P-1", "property": "infrared spectrum", "method": {"name": "r²SCAN, from the harmonic vibrations at Γ and the Born charges", "program": "dft", "known_error": "In our tests of r²SCAN on 200 measured infrared and Raman lines of 41 crystals, half of the frequencies were within 1.6% and nine in ten within 7%, soft ones worst, but no intensity was compared with a measurement."}, "notes": ["By symmetry, the optical modes are 18Ag, seen in Raman spectra alone; and 21Au, seen in infrared spectra alone.", "Only a few kinds of bond are examined in naming a mode's motion, so it may also stretch others.", "The lines are at their harmonic, transverse frequencies. Stability away from Γ wasn't calculated. Intensities are areas, averaged over directions and for a mole of the formula as it's written. A relative one has the largest as 100, and is null where symmetry forbids the line. Only the main shares of the kinetic energy are given."], "caution": "The crystal's structure or ground state is in some doubt; see the notes after the results.", "structure": {"cell": {"a": 4.938, "b": 5.508, "c": 7.751, "alpha": 106.12, "beta": 96.92, "gamma": 106.18}, "sites": [["Ag", "1a", 0, 0, 0], ["Ag", "1g", 0, 0.5, 0.5], ["Zn", "2i", 0.4619, 0.2866, 0.7805], ["F", "2i", 0.1411, 0.9766, 0.7017], ["F", "2i", 0.2227, 0.5086, 0.7252], ["F", "2i", 0.307, 0.9038, 0.1156], ["F", "2i", 0.2788, 0.3635, 0.0364], ["F", "2i", 0.3525, 0.6646, 0.4246]], "relaxed_in": "r²SCAN", "starting_structure": "a calculated one from the Materials Project"}, "values": {"infrared_active_lines": 21, "strongest_line_cm-1": 491, "its_intensity_km_per_mol": 338, "total_intensity_km_per_mol": 1595, "highest_polar_longitudinal_frequency_cm-1": 611, "lines": [{"frequency_cm-1": 67, "symmetry": "Ag", "relative_intensity": null, "raman_active": true, "kinetic_energy": "F 95%"}, {"frequency_cm-1": 74, "symmetry": "Au", "relative_intensity": 2, "raman_active": false, "kinetic_energy": "F 51%, Ag 44%"}, {"frequency_cm-1": 87, "symmetry": "Au", "relative_intensity": 4, "raman_active": false, "kinetic_energy": "Ag 54%, F 33%"}, {"frequency_cm-1": 94, "symmetry": "Ag", "relative_intensity": null, "raman_active": true, "kinetic_energy": "F 74%, Zn 26%"}, {"frequency_cm-1": 108, "symmetry": "Ag", "relative_intensity": null, "raman_active": true, "kinetic_energy": "F 95%"}, {"frequency_cm-1": 114, "symmetry": "Au", "relative_intensity": 3, "raman_active": false, "kinetic_energy": "F 49%, Ag 44%"}, {"frequency_cm-1": 120, "symmetry": "Ag", "relative_intensity": null, "raman_active": true, "kinetic_energy": "F 67%, Zn 33%"}, {"frequency_cm-1": 132, "symmetry": "Au", "relative_intensity": 3, "raman_active": false, "kinetic_energy": "F 51%, Ag 29%, Zn 20%"}, {"frequency_cm-1": 134, "symmetry": "Ag", "relative_intensity": null, "raman_active": true, "kinetic_energy": "F 99%"}, {"frequency_cm-1": 141, "symmetry": "Ag", "relative_intensity": null, "raman_active": true, "kinetic_energy": "Zn 60%, F 40%"}, {"frequency_cm-1": 152, "symmetry": "Au", "relative_intensity": 12, "raman_active": false, "kinetic_energy": "F 51%, Ag 33%, Zn 16%"}, {"frequency_cm-1": 162, "symmetry": "Ag", "relative_intensity": null, "raman_active": true, "kinetic_energy": "F 52%, Zn 48%"}, {"frequency_cm-1": 173, "symmetry": "Au", "relative_intensity": 19, "raman_active": false, "kinetic_energy": "F 67%, Ag 22%"}, {"frequency_cm-1": 181, "symmetry": "Au", "relative_intensity": 27, "raman_active": false, "kinetic_energy": "F 48%, Zn 41%"}, {"frequency_cm-1": 193, "symmetry": "Au", "relative_intensity": 29, "raman_active": false, "kinetic_energy": "F 40%, Zn 37%, Ag 23%"}, {"frequency_cm-1": 193, "symmetry": "Au", "relative_intensity": 12, "raman_active": false, "kinetic_energy": "F 61%, Ag 33%"}, {"frequency_cm-1": 201, "symmetry": "Au", "relative_intensity": 17, "raman_active": false, "kinetic_energy": "F 88%"}, {"frequency_cm-1": 202, "symmetry": "Ag", "relative_intensity": null, "raman_active": true, "kinetic_energy": "F 67%, Zn 33%"}, {"frequency_cm-1": 206, "symmetry": "Ag", "relative_intensity": null, "raman_active": true, "kinetic_energy": "F 93%"}, {"frequency_cm-1": 208, "symmetry": "Au", "relative_intensity": 5, "raman_active": false, "kinetic_energy": "F 90%"}, {"frequency_cm-1": 232, "symmetry": "Ag", "relative_intensity": null, "raman_active": true, "kinetic_energy": "F 88%"}, {"frequency_cm-1": 241, "symmetry": "Au", "relative_intensity": 3, "raman_active": false, "kinetic_energy": "F 81%"}, {"frequency_cm-1": 244, "symmetry": "Ag", "relative_intensity": null, "raman_active": true, "kinetic_energy": "F 96%"}, {"frequency_cm-1": 246, "symmetry": "Au", "relative_intensity": 2, "raman_active": false, "kinetic_energy": "F 86%"}, {"frequency_cm-1": 260, "symmetry": "Ag", "relative_intensity": null, "raman_active": true, "kinetic_energy": "F 77%, Zn 23%"}, {"frequency_cm-1": 272, "symmetry": "Ag", "relative_intensity": null, "raman_active": true, "kinetic_energy": "F 81%, Zn 19%"}, {"frequency_cm-1": 287, "symmetry": "Au", "relative_intensity": 8, "raman_active": false, "kinetic_energy": "F 70%, Ag 21%"}, {"frequency_cm-1": 291, "symmetry": "Au", "relative_intensity": 8, "raman_active": false, "kinetic_energy": "F 72%, Ag 20%"}, {"frequency_cm-1": 317, "symmetry": "Au", "relative_intensity": 8, "raman_active": false, "kinetic_energy": "F 65%, Zn 18%, Ag 17%", "motion": "stretches Zn–F"}, {"frequency_cm-1": 405, "symmetry": "Ag", "relative_intensity": null, "raman_active": true, "kinetic_energy": "F 99%", "motion": "stretches Ag–F and Zn–F"}, {"frequency_cm-1": 435, "symmetry": "Ag", "relative_intensity": null, "raman_active": true, "kinetic_energy": "F 99%", "motion": "stretches Ag–F and Zn–F"}, {"frequency_cm-1": 468, "symmetry": "Au", "relative_intensity": 13, "raman_active": false, "kinetic_energy": "F 77%", "motion": "stretches Zn–F"}, {"frequency_cm-1": 474, "symmetry": "Ag", "relative_intensity": null, "raman_active": true, "kinetic_energy": "F 86%", "motion": "stretches Zn–F"}, {"frequency_cm-1": 483, "symmetry": "Ag", "relative_intensity": null, "raman_active": true, "kinetic_energy": "F 94%", "motion": "stretches Zn–F and Ag–F"}, {"frequency_cm-1": 491, "symmetry": "Au", "relative_intensity": 100, "raman_active": false, "kinetic_energy": "F 78%", "motion": "stretches Zn–F and Ag–F"}, {"frequency_cm-1": 527, "symmetry": "Ag", "relative_intensity": null, "raman_active": true, "kinetic_energy": "F 98%", "motion": "stretches Ag–F and Zn–F"}, {"frequency_cm-1": 540, "symmetry": "Au", "relative_intensity": 55, "raman_active": false, "kinetic_energy": "F 79%, Ag 21%", "motion": "stretches Ag–F"}, {"frequency_cm-1": 574, "symmetry": "Au", "relative_intensity": 80, "raman_active": false, "kinetic_energy": "F 80%, Ag 19%", "motion": "stretches Ag–F"}, {"frequency_cm-1": 590, "symmetry": "Au", "relative_intensity": 62, "raman_active": false, "kinetic_energy": "F 79%, Ag 21%", "motion": "stretches Ag–F"}]}, "ground_state": {"method": "r²SCAN", "program": "dft", "energy_above_hull_meV_per_atom": 67, "magnetic_order": "none"}, "notes_on_the_results": {"notes": ["The Born charges, as means over directions and each element's atoms, are 2.46 for Ag, 2.49 for Zn and −0.99 for F. A line's dipole needn't follow from the mean Born charges, since their principal values run from 1.25 to 3.43 for Ag and from −2.35 to −0.23 for F.", "The remaining notes are on the crystal's structure and ground state.", "The crystal's relaxation moved far from the starting structure.", "In r²SCAN, a gap as narrow as this crystal's is often half the real one, or less."]}, "run_times": {"this_property": ["r²SCAN DFPT Γ-point phonons, permittivity and Born charges with their ground state (14 atoms, 216 k-points, further k-points of its own for the field's response): 4.9 min on 16 vCPUs (Intel Xeon)."]}}